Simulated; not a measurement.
{"formula": "TaV4Fe5", "space_group": "P4/mmm", "property": "relaxed structure and formation energy", "method": {"name": "r²SCAN", "program": "dft", "known_error": "On magnetic metals in our tests, it missed measured formation enthalpies by 0.08 eV per atom and volumes by 2% on average. Its competing phases and elements may have used any of our builds. Put on one zero, their energies agreed within 0.13 meV per atom in nine of ten, but about one magnetic run in fifty ended in another state."}, "notes": ["A learned potential took the relaxation's first steps, and DFT finished it. No distortion of lower symmetry was looked for, except any that an order of spins or orbitals brings, so the crystal may be unstable against one.", "The values with spin–orbit coupling rest on a further run, with no atom moved and the spins started along c. All the others leave it out.", "The hull is built from a list of measured and predicted phases of these elements, in the same method. Most of those were relaxed by a learned potential and then loosely by DFT, which in a few left the potential's cell as it was.", "In our tests the cohesive energies of 22 transition metals missed by 0.4 eV per atom on average, and a compound carries its elements' errors in proportion.", "The states at the Fermi level are averaged over about 0.1 eV.", "A label such as V1 counts that element's sites, in the structure's order.", "The formation energy is relative to bcc Ta, bcc V and ferromagnetic bcc Fe.", "Our list of phases has no other structure of this formula, so none was compared.", "r²SCAN puts the magnetic metals Cr, Fe and Co too low in energy beside many of their compounds, so one that has been made can seem unstable, most of all where that element is among its competing phases. In our tests, the formation energies of CoSb, Co₂P, Zr₂Co, HfCo₂, FeGe, FeSi and Cr₃Si lay about 0.1 to 0.2 eV per atom above measured ones, but those of Pt's alloys with Cr or Fe (CrPt₃, FePt, FePt₃ and Fe₃Pt) lay about as far below.", "r²SCAN can give a metal moments that are too large, or that the real one lacks, and can choose the wrong order."], "structure": {"cell": {"a": 2.947, "c": 14.966}, "sites": [["Ta", "1a", 0, 0, 0], ["V", "2g", 0, 0, 0.2056], ["V", "2g", 0, 0, 0.4019], ["Fe", "1d", 0.5, 0.5, 0.5], ["Fe", "2h", 0.5, 0.5, 0.1132], ["Fe", "2h", 0.5, 0.5, 0.3045]], "relaxed_in": "r²SCAN", "before_relaxation": {"source": "a calculated one from the Alexandria database", "space_group": "P4/mmm", "cell": {"a": 2.842, "c": 15.214}, "sites": [["Ta", "1a", 0, 0, 0], ["V", "2g", 0, 0, 0.21], ["V", "2g", 0, 0, 0.4038], ["Fe", "1d", 0.5, 0.5, 0.5], ["Fe", "2h", 0.5, 0.5, 0.1253], ["Fe", "2h", 0.5, 0.5, 0.3083]]}}, "values": {"formation_energy_eV_per_atom": -0.045, "energy_above_hull_meV_per_atom": 87, "cohesive_energy_eV_per_atom": 5.04, "band_gap_eV": 0.0, "states_at_fermi_level_per_eV_per_atom": 0.76, "unenhanced_sommerfeld_coefficient_mJ_per_K2_per_mol_of_atoms": 1.79, "density_g_per_cm3": 8.48, "volume_Å3_per_atom": 13.0, "magnetic_order": "ferrimagnetic", "kind_of_order_is_decided_in_this_method": true, "net_moment_μB_per_formula_unit": 4.67, "formation_energy_with_spin_orbit_eV_per_atom": -0.047, "band_gap_with_spin_orbit_eV": 0.0, "states_at_fermi_level_with_spin_orbit_per_eV_per_atom": 0.76, "dimensions_of_bonding": 3, "is_polar": false, "nearest_neighbours_Å": {"V–Fe": 2.5, "Ta–Fe": 2.69}, "neighbours": {"Ta": "8 Fe at 2.69 Å, 4 Ta at 2.95 Å and 2 V at 3.08 Å", "V1": "8 Fe (4 at 2.50 and 4 at 2.56 Å), 5 V (1 at 2.94 and 4 at 2.95 Å) and 1 Ta at 3.08 Å", "V2": "8 Fe (4 at 2.54 and 4 at 2.55 Å) and 6 V (2 at 2.94 and 4 at 2.95 Å)", "Fe1": "8 V at 2.55 Å and 6 Fe (2 at 2.93 and 4 at 2.95 Å)", "Fe2": "4 V at 2.50 Å, 4 Ta at 2.69 Å and 5 Fe (1 at 2.86 and 4 at 2.95 Å)", "Fe3": "8 V (4 at 2.54 and 4 at 2.56 Å) and 6 Fe (1 at 2.86, 1 at 2.93 and 4 at 2.95 Å)"}, "lowest_mixture_of_other_formulas": [{"formula": "VFe2", "space_group": "I4/mmm", "share_of_atoms": 0.7, "formation_energy_eV_per_atom": -0.127, "structure_is_by_analogy": true}, {"formula": "Ta2V3Fe", "space_group": "R-3m", "share_of_atoms": 0.2, "formation_energy_eV_per_atom": -0.148, "structure_is_by_analogy": true}, {"formula": "TaV2", "space_group": "P6_3/mmc", "share_of_atoms": 0.1, "formation_energy_eV_per_atom": -0.136, "structure_is_by_analogy": true}], "energy_above_that_mixture_meV_per_atom": 87}, "notes_on_the_results": {"notes": ["The TaV₂ in the mixture lies 15 meV per atom below a measured form, which is in space group Fd-3m (COD 1527465)."]}, "run_times": {"relaxation_and_ground_state": ["The learned potential PET-OMat, first guess at the structure, which DFT may not use (10 atoms): 12 s on 4 vCPUs (AMD EPYC).", "r²SCAN single point, 3 runs (10 atoms, spin-polarised): from 18 s (64 k-points) to 79 s (400 k-points, light settings) on 4 vCPUs (AMD EPYC), summing to 2.5 min.", "r²SCAN relaxation, 4 runs (spin-polarised): from 11 s (10 atoms, 324 k-points, 7 steps) to 31 s (20 atoms, 162 k-points, 6 steps) on 16 vCPUs (AMD EPYC), summing to 86 s.", "r²SCAN single point, 77 runs (10 atoms): from 12 s (507 k-points, light settings) to 49 s (507 k-points, spin-polarised, light settings) on 4 vCPUs (AMD EPYC), summing to 43 min.", "r²SCAN single point, 11 runs (20 atoms, spin-polarised): from 15 s (196 k-points, light settings) to 34 s (338 k-points) on 16 vCPUs (AMD EPYC), summing to 4.0 min.", "r²SCAN single point with band energies (10 atoms, 676 k-points, bands at 169 k-points, spin-polarised): 21 s on 16 vCPUs (AMD EPYC).", "r²SCAN single point with density of states (10 atoms, 162 k-points, 1,296-point k-mesh for the density of states, spin-polarised): 16 s on 16 vCPUs (AMD EPYC).", "r²SCAN+SOC single point with density of states (10 atoms, 162 k-points, 1,296-point k-mesh for the density of states): 34 s on 16 vCPUs (AMD EPYC).", "Together these used 4.8 vCPU-hours."]}}